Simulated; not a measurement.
{"series": "Responses to fields and strains: Fluorite oxides with 1 Y on cation sites and 1 F on anion sites, in a cell of 32 formula units, stress-free", "what_changes": "the host", "about": "These values are gathered from the members' own records, and the series may have further members that aren't given here. A pair of members is compared in the methods that have both. The methods disagree on it if two put it in opposite orders, each by more than any stated margin, and it's otherwise too close to tell if one is within that margin. Signs are counted likewise. A percentage is null where the mean size is within the margin. Agreement between methods doesn't show that they're right.", "quantities": [{"quantity": "the polar phase's mean static permittivity", "methods_and_checks": ["DFT, for one domain at 0 K, from structures that the learned potential PET-MAD proposed. Each functional has its own relaxations. Against measurements, the static permittivity of stress-free cells in r²SCAN+rVV10 had errors of −31 to +145% (8 values) in HfO2 and its alloys and −11 to +27% (6 values) in ZrO2 and its alloys."], "members": [{"member": "Hf0.5Zr0.5O2", "r²SCAN+rVV10": 22.8, "r²SCAN": 23.5, "PBEsol": 24.1, "LDA": 22.6, "HSE06": 22.6}, {"member": "HfO2", "r²SCAN+rVV10": 20.8, "r²SCAN": 21.5, "PBEsol": 22.1, "LDA": 20.9, "HSE06": 20.6}, {"member": "ZrO2", "r²SCAN+rVV10": 24.7, "r²SCAN": 25.5, "PBEsol": 26.0, "LDA": 24.2, "HSE06": 24.5}], "agreement": {"margin": 0.2, "all methods": {"on_each_member's_sign": {"agree": 3, "disagree": 0}, "on_each_pair's_order": {"agree": 3, "disagree": 0}}, "r²SCAN against r²SCAN+rVV10": {"on_each_member's_sign": {"agree": 3, "disagree": 0}, "on_each_pair's_order": {"agree": 3, "disagree": 0}, "mean_difference": 0.733, "mean_absolute_difference_as_percent_of_the_mean_size": 3.2, "mean_absolute_difference_in_changes_between_members_as_percent_of_their_mean_size": 2.6}, "PBEsol against r²SCAN+rVV10": {"on_each_member's_sign": {"agree": 3, "disagree": 0}, "on_each_pair's_order": {"agree": 3, "disagree": 0}, "mean_difference": 1.3, "mean_absolute_difference_as_percent_of_the_mean_size": 5.7, "mean_absolute_difference_in_changes_between_members_as_percent_of_their_mean_size": 0.0}, "LDA against r²SCAN+rVV10": {"on_each_member's_sign": {"agree": 3, "disagree": 0}, "on_each_pair's_order": {"agree": 3, "disagree": 0}, "mean_difference": -0.2, "mean_absolute_difference_as_percent_of_the_mean_size": 1.2, "mean_absolute_difference_in_changes_between_members_as_percent_of_their_mean_size": 15.4}, "HSE06 against r²SCAN+rVV10": {"on_each_member's_sign": {"agree": 3, "disagree": 0}, "on_each_pair's_order": {"agree": 3, "disagree": 0}, "mean_difference": -0.2, "mean_absolute_difference_as_percent_of_the_mean_size": 0.9, "mean_absolute_difference_in_changes_between_members_as_percent_of_their_mean_size": 0.0}}}, {"quantity": "the polar phase's e33, in C/m²", "methods_and_checks": ["DFT, for one domain at 0 K, from structures that the learned potential PET-MAD proposed. Each functional has its own relaxations. Signs are for an axis along the polarisation, as counted from the fluorite structure. This quantity wasn't checked against measurements in HfO2 or ZrO2."], "members": [{"member": "Hf0.5Zr0.5O2", "r²SCAN+rVV10": -1.5, "r²SCAN": -1.35, "PBEsol": -1.4, "LDA": -1.58, "HSE06": -1.31}, {"member": "HfO2", "r²SCAN+rVV10": -1.38, "r²SCAN": -1.26, "PBEsol": -1.31, "LDA": -1.44, "HSE06": -1.27}, {"member": "ZrO2", "r²SCAN+rVV10": -1.61, "r²SCAN": -1.43, "PBEsol": -1.5, "LDA": -1.72, "HSE06": -1.36}], "agreement": {"margin": 0.015, "all methods": {"on_each_member's_sign": {"agree": 3, "disagree": 0}, "on_each_pair's_order": {"agree": 3, "disagree": 0}}, "r²SCAN against r²SCAN+rVV10": {"on_each_member's_sign": {"agree": 3, "disagree": 0}, "on_each_pair's_order": {"agree": 3, "disagree": 0}, "mean_difference": 0.15, "mean_absolute_difference_as_percent_of_the_mean_size": 10.0, "mean_absolute_difference_in_changes_between_members_as_percent_of_their_mean_size": 26.1}, "PBEsol against r²SCAN+rVV10": {"on_each_member's_sign": {"agree": 3, "disagree": 0}, "on_each_pair's_order": {"agree": 3, "disagree": 0}, "mean_difference": 0.0933, "mean_absolute_difference_as_percent_of_the_mean_size": 6.2, "mean_absolute_difference_in_changes_between_members_as_percent_of_their_mean_size": 17.4}, "LDA against r²SCAN+rVV10": {"on_each_member's_sign": {"agree": 3, "disagree": 0}, "on_each_pair's_order": {"agree": 3, "disagree": 0}, "mean_difference": -0.0833, "mean_absolute_difference_as_percent_of_the_mean_size": 5.6, "mean_absolute_difference_in_changes_between_members_as_percent_of_their_mean_size": 21.7}, "HSE06 against r²SCAN+rVV10": {"on_each_member's_sign": {"agree": 3, "disagree": 0}, "on_each_pair's_order": {"agree": 3, "disagree": 0}, "mean_difference": 0.183, "mean_absolute_difference_as_percent_of_the_mean_size": 12.2, "mean_absolute_difference_in_changes_between_members_as_percent_of_their_mean_size": 60.9}}}, {"quantity": "the polar phase's d33 with its plane clamped, in pm/V", "methods_and_checks": ["DFT, for one domain at 0 K, from structures that the learned potential PET-MAD proposed. Each functional has its own relaxations. Signs are for an axis along the polarisation, as counted from the fluorite structure. This quantity wasn't checked against measurements in HfO2 or ZrO2."], "members": [{"member": "Hf0.5Zr0.5O2", "r²SCAN+rVV10": -3.9, "r²SCAN": -3.47, "PBEsol": -3.79, "LDA": -4.13, "HSE06": -3.28}, {"member": "HfO2", "r²SCAN+rVV10": -3.44, "r²SCAN": -3.12, "PBEsol": -3.41, "LDA": -3.62, "HSE06": -3.1}, {"member": "ZrO2", "r²SCAN+rVV10": -4.35, "r²SCAN": -3.82, "PBEsol": -4.17, "LDA": -4.64, "HSE06": -3.46}], "agreement": {"margin": 0.05, "all methods": {"on_each_member's_sign": {"agree": 3, "disagree": 0}, "on_each_pair's_order": {"agree": 3, "disagree": 0}}, "r²SCAN against r²SCAN+rVV10": {"on_each_member's_sign": {"agree": 3, "disagree": 0}, "on_each_pair's_order": {"agree": 3, "disagree": 0}, "mean_difference": 0.427, "mean_absolute_difference_as_percent_of_the_mean_size": 10.9, "mean_absolute_difference_in_changes_between_members_as_percent_of_their_mean_size": 23.1}, "PBEsol against r²SCAN+rVV10": {"on_each_member's_sign": {"agree": 3, "disagree": 0}, "on_each_pair's_order": {"agree": 3, "disagree": 0}, "mean_difference": 0.107, "mean_absolute_difference_as_percent_of_the_mean_size": 2.7, "mean_absolute_difference_in_changes_between_members_as_percent_of_their_mean_size": 16.5}, "LDA against r²SCAN+rVV10": {"on_each_member's_sign": {"agree": 3, "disagree": 0}, "on_each_pair's_order": {"agree": 3, "disagree": 0}, "mean_difference": -0.233, "mean_absolute_difference_as_percent_of_the_mean_size": 6.0, "mean_absolute_difference_in_changes_between_members_as_percent_of_their_mean_size": 12.1}, "HSE06 against r²SCAN+rVV10": {"on_each_member's_sign": {"agree": 3, "disagree": 0}, "on_each_pair's_order": {"agree": 3, "disagree": 0}, "mean_difference": 0.617, "mean_absolute_difference_as_percent_of_the_mean_size": 15.8, "mean_absolute_difference_in_changes_between_members_as_percent_of_their_mean_size": 60.4}}}, {"quantity": "the tetragonal phase's mean static permittivity", "methods_and_checks": ["DFT, for one domain at 0 K, from structures that the learned potential PET-MAD proposed. Each functional has its own relaxations. Against measurements, the static permittivity of stress-free cells in r²SCAN+rVV10 had errors of −31 to +145% (8 values) in HfO2 and its alloys and −11 to +27% (6 values) in ZrO2 and its alloys."], "members": [{"member": "Hf0.5Zr0.5O2", "r²SCAN+rVV10": 62.9, "r²SCAN": 87.8, "PBEsol": 66.4, "LDA": 45.9, "HSE06": 71.7}, {"member": "HfO2", "note": "Its own record lists a doubt. The tetragonal phase's ions don't respond linearly to fields of ±1 MV/cm in r²SCAN+rVV10, so its linear values may hold only for much smaller ones.", "r²SCAN+rVV10": 134.0, "PBEsol": 135.7, "LDA": 58.5}, {"member": "ZrO2", "r²SCAN+rVV10": 48.5, "r²SCAN": 57.3, "PBEsol": 51.7, "LDA": 39.6, "HSE06": 54.0}], "agreement": {"margin": 0.6, "all methods": {"on_each_member's_sign": {"agree": 3, "disagree": 0}, "on_each_pair's_order": {"agree": 3, "disagree": 0}}, "PBEsol against r²SCAN+rVV10": {"on_each_member's_sign": {"agree": 3, "disagree": 0}, "on_each_pair's_order": {"agree": 3, "disagree": 0}, "mean_difference": 2.8, "mean_absolute_difference_as_percent_of_the_mean_size": 3.4, "mean_absolute_difference_in_changes_between_members_as_percent_of_their_mean_size": 2.1}, "LDA against r²SCAN+rVV10": {"on_each_member's_sign": {"agree": 3, "disagree": 0}, "on_each_pair's_order": {"agree": 3, "disagree": 0}, "mean_difference": -33.8, "mean_absolute_difference_as_percent_of_the_mean_size": 41.3, "mean_absolute_difference_in_changes_between_members_as_percent_of_their_mean_size": 77.9}, "r²SCAN against r²SCAN+rVV10": {"on_each_member's_sign": {"agree": 2, "disagree": 0}, "on_each_pair's_order": {"agree": 1, "disagree": 0}, "mean_difference": 16.8, "mean_absolute_difference_as_percent_of_the_mean_size": 30.3, "mean_absolute_difference_in_changes_between_members_as_percent_of_their_mean_size": 111.8}, "HSE06 against r²SCAN+rVV10": {"on_each_member's_sign": {"agree": 2, "disagree": 0}, "on_each_pair's_order": {"agree": 1, "disagree": 0}, "mean_difference": 7.15, "mean_absolute_difference_as_percent_of_the_mean_size": 12.8, "mean_absolute_difference_in_changes_between_members_as_percent_of_their_mean_size": 22.9}}}, {"quantity": "the monoclinic phase's mean static permittivity", "methods_and_checks": ["DFT, for one domain at 0 K, from structures that the learned potential PET-MAD proposed. Each functional has its own relaxations. Against measurements, the static permittivity of stress-free cells in r²SCAN+rVV10 had errors of −31 to +145% (8 values) in HfO2 and its alloys and −11 to +27% (6 values) in ZrO2 and its alloys."], "members": [{"member": "Hf0.5Zr0.5O2", "r²SCAN+rVV10": 18.3, "r²SCAN": 18.7, "PBEsol": 19.2, "LDA": 18.3, "HSE06": 18.0}, {"member": "HfO2", "r²SCAN+rVV10": 17.1, "r²SCAN": 17.5, "PBEsol": 18.0, "LDA": 17.3, "HSE06": 16.8}, {"member": "ZrO2", "r²SCAN+rVV10": 19.5, "r²SCAN": 19.9, "PBEsol": 20.4, "LDA": 19.2, "HSE06": 19.1}], "agreement": {"margin": 0.2, "all methods": {"on_each_member's_sign": {"agree": 3, "disagree": 0}, "on_each_pair's_order": {"agree": 3, "disagree": 0}}, "r²SCAN against r²SCAN+rVV10": {"on_each_member's_sign": {"agree": 3, "disagree": 0}, "on_each_pair's_order": {"agree": 3, "disagree": 0}, "mean_difference": 0.4, "mean_absolute_difference_as_percent_of_the_mean_size": 2.2, "mean_absolute_difference_in_changes_between_members_as_percent_of_their_mean_size": 0.0}, "PBEsol against r²SCAN+rVV10": {"on_each_member's_sign": {"agree": 3, "disagree": 0}, "on_each_pair's_order": {"agree": 3, "disagree": 0}, "mean_difference": 0.9, "mean_absolute_difference_as_percent_of_the_mean_size": 4.9, "mean_absolute_difference_in_changes_between_members_as_percent_of_their_mean_size": 0.0}, "LDA against r²SCAN+rVV10": {"on_each_member's_sign": {"agree": 3, "disagree": 0}, "on_each_pair's_order": {"agree": 3, "disagree": 0}, "mean_difference": -0.0333, "mean_absolute_difference_as_percent_of_the_mean_size": 0.9, "mean_absolute_difference_in_changes_between_members_as_percent_of_their_mean_size": 20.8}, "HSE06 against r²SCAN+rVV10": {"on_each_member's_sign": {"agree": 3, "disagree": 0}, "on_each_pair's_order": {"agree": 3, "disagree": 0}, "mean_difference": -0.333, "mean_absolute_difference_as_percent_of_the_mean_size": 1.8, "mean_absolute_difference_in_changes_between_members_as_percent_of_their_mean_size": 4.2}}}]}